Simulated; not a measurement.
{"material": "amorphous SiO₂/largely crystalline HfO₂ with an oxide layer of 50% Ba and 50% Th", "family": "dipole layers between amorphous silica and largely crystalline hafnia", "design": {"dopant": "Ba", "codopant": "Th", "share": 50}, "added_cations_1e14_per_cm2": {"Ba": 3.63, "Th": 3.63}, "method": "Learned potentials made this structure. NEP89 quenched the two films, and PET-MAD relaxed them, and then, with every mass set to 25 u, melted the middle of the stack at 5000 K, held it at 3200 K for 4.5 ps, cooled it to 1400 K in 9 ps and then to 100 K, and relaxed it. r²SCAN at 500 eV (PAW, Γ point, dipole correction) then relaxed it for up to 12 steps, towards 0.12 eV/Å. Atoms tagged 0 stayed where the potentials put them, and those tagged 2 moved as one body. The undoped stacks' and crystalline oxides' values were calculated beforehand in the DFT code, with the same PAW files. A threshold shift is the vacuum step of a blank, which is the same stack with a layer of HfO₂, less this stack's.", "check_against_measurements": "This method missed its check: for six elements, differences between mean shifts were 0.32 V off, where 0.25 was allowed and predicting no change gives 0.44. That supports a large change's direction, and not its size. The other quantities are unchecked. No measured shift was compared for Ba. No measured shift was compared for Th.", "limits": "There is no silicon channel, gate metal or fixed charge, and the layer was put at the interface by hand. The potentials have no explicit long-range electrostatics. PET-MAD's energies favour large dipoles more than r²SCAN's do, so it probably exaggerates differences between layers. The slab's free faces can set its gap. The melt's height is fixed by an assumed volume for each oxide, which the added thickness mostly repeats.", "note": "This is one small glass. Its step scatters from glass to glass by 0.6 to 1.2 V, depending on the layer, so only the mean of many is a prediction. A state's shares are as the DFT code divides it among the atoms, and another division would give other shares.", "zero_of_the_shifts": "The blank only adds HfO₂ to HfO₂, which should shift nothing, yet its vacuum step lies 0.26 ± 0.05 V from that of the stack with no layer, for an unknown cause. So the zero of these shifts is unsure by about that much, and those from the blank were mostly more negative than the measured ones.", "threshold_shift_of_all_cells_V": {"mean": -1.018, "standard_error": 0.074, "cells": 128, "mean_from_the_stack_with_no_layer": -0.753}, "r2SCAN": {"vacuum_step_hafnia_less_silica_eV": -0.396, "slab_gap_eV": 4.078, "highest_filled_state_shares": {"O": 0.9, "Si": 0.0, "Hf": 0.02, "Th": 0.06, "Ba": 0.01}, "lowest_empty_state_shares": {"O": 0.6, "Si": 0.09, "Hf": 0.09, "Th": 0.1, "Ba": 0.12}, "threshold_shift_V": -0.659, "largest_force_left_eV_per_angstrom": 0.12, "dopants": {"Ba": {"effective_coordination_number": 5.95, "oxygen_bond_angstrom": 2.775, "share_of_its_oxygens_on_Si": 0.29, "share_of_its_oxygens_on_Hf": 0.67}, "Th": {"effective_coordination_number": 5.48, "oxygen_bond_angstrom": 2.313, "share_of_its_oxygens_on_Si": 0.47, "share_of_its_oxygens_on_Hf": 0.47}}, "Si_O_Si_bridges": 43, "oxygens_on_one_Si": 10, "O_O_bonds": 0}, "structure_from_the_learned_potentials": {"cell_angstrom": [10.5, 10.5, 30.0], "elements": "O Si O O O Si Si Si Si O O Si O O Si O O Si O O O Si O O O O O Si Si Si O O O O O Si O Si O Si O O O Si Si O O O Si Si O O Si O Si O O O O O O Si O O Si O O O O O O Si Hf O O Hf O Hf O Hf O O Hf O Hf O O O O O Hf Hf Hf O O Hf O O O Hf O Hf O Hf O O O O Hf Hf Hf Hf O Hf O O O Hf O O O O O Hf O Hf O O O O Hf O O O O Hf O O O O O Hf O O O O O O O Th Ba O Th O Th O O Ba Th O O O Ba Ba", "tags": "00010110100001111010110111100011010001011100000110011110100001100101011122221121112222111111222122112222111122111222211221212211111221112122221111111111111111111111", "positions_angstrom": [[9.705, 2.914, 5.433], [5.353, 4.503, 6.844], [2.316, 9.972, 5.958], [7.406, 3.594, 10.868], [0.91, 6.389, 7.773], [8.553, 5.939, 12.507], [4.768, 0.373, 12.106], [0.956, 6.766, 6.174], [2.383, 8.28, 11.008], [6.154, 0.969, 8.039], [7.594, 1.298, 5.871], [10.492, 2.656, 8.583], [0.578, 3.699, 7.488], [7.331, 8.794, 10.304], [3.983, 3.776, 9.518], [1.502, 7.132, 10.212], [2.257, 9.693, 10.144], [9.18, 1.547, 6.209], [4.869, 0.016, 10.496], [6.654, 5.392, 6.464], [2.742, 2.298, 14.803], [2.679, 8.893, 13.612], [1.204, 1.643, 8.961], [0.275, 0.711, 13.368], [6.716, 8.164, 12.802], [4.234, 1.866, 12.457], [7.087, 5.315, 12.902], [7.882, 5.614, 7.47], [3.874, 9.891, 6.494], [2.011, 6.292, 8.959], [9.279, 6.652, 13.732], [6.374, 6.236, 10.131], [5.508, 2.968, 6.327], [9.414, 4.445, 12.307], [10.183, 0.298, 5.86], [0.75, 9.684, 6.423], [4.953, 0.424, 5.791], [7.635, 7.24, 9.836], [9.308, 1.839, 7.808], [8.98, 3.35, 11.157], [10.42, 0.161, 10.598], [5.022, 4.178, 10.722], [0.666, 5.363, 5.351], [6.073, 1.426, 6.473], [3.725, 6.947, 6.656], [9.153, 5.271, 6.625], [5.13, 4.514, 8.465], [2.605, 4.697, 9.39], [3.895, 2.848, 13.781], [10.303, 4.247, 6.166], [4.221, 5.457, 6.199], [9.985, 3.378, 9.923], [1.069, 0.047, 9.43], [8.75, 9.805, 12.383], [6.463, 4.602, 9.899], [3.804, 10.355, 8.058], [8.976, 1.916, 11.954], [2.442, 7.147, 5.72], [4.506, 8.368, 6.419], [0.769, 9.697, 8.056], [0.193, 8.203, 5.957], [7.274, 9.341, 11.884], [6.392, 0.201, 12.356], [7.91, 7.113, 8.12], [4.909, 0.551, 9.008], [3.812, 7.654, 11.35], [7.689, 4.542, 8.691], [4.132, 2.179, 9.218], [3.37, 6.848, 8.253], [3.92, 9.844, 13.012], [8.685, 6.646, 10.983], [9.855, 0.475, 12.098], [0.937, 6.57, 24.21], [0.928, 2.568, 22.642], [0.936, 5.093, 22.827], [4.435, 1.316, 24.223], [2.148, 9.581, 14.956], [2.759, 10.221, 19.278], [2.686, 5.42, 24.643], [0.926, 2.49, 20.594], [4.066, 3.552, 18.763], [7.875, 8.935, 18.928], [6.184, 3.98, 23.116], [6.187, 0.168, 24.649], [0.933, 1.313, 24.222], [7.933, 10.347, 22.828], [6.273, 1.172, 20.71], [2.761, 3.744, 21.018], [2.637, 8.971, 20.976], [9.743, 6.431, 20.899], [9.8, 5.077, 19.396], [4.543, 2.488, 20.48], [7.935, 6.569, 24.213], [4.431, 7.817, 22.635], [0.935, 10.348, 22.821], [8.507, 2.162, 16.968], [2.683, 2.61, 24.597], [7.93, 2.57, 22.637], [8.52, 3.518, 18.716], [9.532, 10.135, 19.081], [6.187, 7.859, 24.59], [7.934, 1.318, 24.221], [4.436, 10.344, 22.834], [2.685, 3.978, 23.121], [9.644, 3.723, 21.021], [4.51, 0.991, 19.068], [2.479, 1.244, 20.499], [8.389, 6.318, 18.759], [6.184, 9.231, 23.118], [9.684, 9.234, 23.107], [6.19, 10.208, 19.24], [2.653, 5.046, 19.372], [9.892, 1.226, 20.285], [4.435, 6.564, 24.218], [2.678, 7.862, 24.588], [9.677, 2.614, 24.599], [7.93, 7.819, 22.628], [0.932, 7.678, 20.513], [0.959, 6.273, 18.911], [9.686, 5.424, 24.641], [4.434, 5.093, 22.828], [8.259, 3.883, 15.468], [9.685, 7.865, 24.578], [4.469, 7.489, 20.484], [4.431, 2.566, 22.638], [2.683, 9.23, 23.113], [0.942, 9.216, 19.006], [0.984, 3.747, 19.048], [6.18, 6.478, 20.391], [6.188, 8.961, 20.944], [7.923, 7.497, 20.446], [9.686, 0.17, 24.638], [6.185, 5.418, 24.641], [9.664, 8.963, 20.896], [4.391, 8.966, 19.07], [7.907, 2.415, 20.414], [2.68, 0.168, 24.642], [2.676, 6.432, 20.852], [7.934, 5.097, 22.825], [0.937, 7.819, 22.624], [6.182, 2.61, 24.592], [9.683, 3.982, 23.122], [6.234, 3.653, 20.831], [9.762, 0.268, 17.158], [1.612, 8.664, 12.41], [10.405, 2.711, 16.278], [7.87, 1.002, 18.791], [7.975, 1.237, 15.186], [5.257, 2.59, 14.684], [0.967, 0.894, 15.603], [3.939, 8.085, 16.582], [6.474, 2.642, 17.162], [4.602, 1.672, 16.858], [2.529, 0.504, 17.375], [5.02, 6.476, 13.099], [3.218, 7.455, 14.121], [4.001, 6.356, 18.646], [0.244, 4.842, 14.863], [7.352, 2.845, 13.918], [5.742, 6.965, 15.185], [5.702, 10.249, 17.095], [3.816, 4.407, 13.43], [6.285, 5.111, 18.007], [7.731, 8.581, 15.213]]}, "structure_after_r2SCAN": {"cell_angstrom": [10.5, 10.5, 30.0], "elements": "O Si O O O Si Si Si Si O O Si O O Si O O Si O O O Si O O O O O Si Si Si O O O O O Si O Si O Si O O O Si Si O O O Si Si O O Si O Si O O O O O O Si O O Si O O O O O O Si Hf O O Hf O Hf O Hf O O Hf O Hf O O O O O Hf Hf Hf O O Hf O O O Hf O Hf O Hf O O O O Hf Hf Hf Hf O Hf O O O Hf O O O O O Hf O Hf O O O O Hf O O O O Hf O O O O O Hf O O O O O O O Th Ba O Th O Th O O Ba Th O O O Ba Ba", "tags": "00010110100001111010110111100011010001011100000110011110100001100101011122221121112222111111222122112222111122111222211221212211111221112122221111111111111111111111", "positions_angstrom": [[9.705, 2.914, 5.433], [5.353, 4.503, 6.844], [2.316, 9.972, 5.958], [7.494, 3.659, 10.898], [0.91, 6.389, 7.773], [8.766, 6.064, 12.428], [4.778, 0.326, 12.041], [0.956, 6.766, 6.174], [2.431, 8.295, 10.939], [6.154, 0.969, 8.039], [7.594, 1.298, 5.871], [10.492, 2.656, 8.583], [0.578, 3.699, 7.488], [7.399, 8.843, 10.259], [4.021, 3.778, 9.527], [1.516, 7.144, 10.195], [2.253, 9.733, 10.138], [9.18, 1.547, 6.209], [4.881, -0.083, 10.448], [6.654, 5.392, 6.464], [3.144, 2.358, 14.638], [2.703, 8.787, 13.536], [1.204, 1.643, 8.961], [0.592, 0.731, 13.041], [6.845, 8.193, 12.743], [4.176, 1.82, 12.215], [7.316, 5.447, 12.868], [7.882, 5.614, 7.47], [3.874, 9.891, 6.494], [2.011, 6.292, 8.959], [9.552, 6.827, 13.568], [6.441, 6.267, 10.17], [5.508, 2.968, 6.327], [9.576, 4.537, 12.225], [10.183, 0.298, 5.86], [0.75, 9.684, 6.423], [4.953, 0.424, 5.791], [7.694, 7.285, 9.816], [9.308, 1.839, 7.808], [9.076, 3.425, 11.127], [10.32, 0.128, 10.462], [5.095, 4.179, 10.714], [0.666, 5.363, 5.351], [6.073, 1.426, 6.473], [3.725, 6.947, 6.656], [9.153, 5.271, 6.625], [5.13, 4.514, 8.465], [2.637, 4.699, 9.413], [4.099, 2.929, 13.453], [10.303, 4.247, 6.166], [4.221, 5.457, 6.199], [10.028, 3.477, 9.863], [1.056, 0.051, 9.411], [8.795, 9.911, 12.375], [6.531, 4.63, 9.934], [3.804, 10.355, 8.058], [9.106, 1.994, 11.893], [2.442, 7.147, 5.72], [4.506, 8.368, 6.419], [0.769, 9.697, 8.056], [0.193, 8.203, 5.957], [7.337, 9.4, 11.836], [6.398, 0.196, 12.295], [7.91, 7.113, 8.12], [4.909, 0.551, 9.008], [3.885, 7.716, 11.241], [7.689, 4.542, 8.691], [4.155, 2.173, 9.24], [3.37, 6.848, 8.253], [3.945, 9.835, 13.034], [8.811, 6.704, 10.879], [9.932, 0.532, 11.994], [1.522, 6.775, 23.737], [1.513, 2.773, 22.169], [1.521, 5.298, 22.353], [5.02, 1.521, 23.75], [2.068, 9.365, 14.879], [3.325, 10.418, 18.848], [3.271, 5.624, 24.169], [1.483, 2.712, 20.131], [4.644, 3.721, 18.248], [8.435, 9.154, 18.451], [6.769, 4.184, 22.643], [6.772, 0.373, 24.176], [1.518, 1.518, 23.749], [8.518, 10.552, 22.355], [6.822, 1.383, 20.273], [3.35, 3.952, 20.538], [3.223, 9.16, 20.516], [10.321, 6.633, 20.416], [10.364, 5.303, 18.911], [5.112, 2.697, 20.022], [8.52, 6.774, 23.74], [5.016, 8.022, 22.162], [1.52, 10.553, 22.348], [9.164, 2.414, 16.645], [3.268, 2.815, 24.124], [8.515, 2.774, 22.164], [9.006, 3.767, 18.318], [10.094, 10.334, 18.709], [6.772, 8.064, 24.117], [8.519, 1.523, 23.748], [5.021, 10.549, 22.36], [3.27, 4.182, 22.648], [10.227, 3.951, 20.55], [5.07, 1.185, 18.635], [3.023, 1.462, 20.017], [8.979, 6.562, 18.256], [6.769, 9.436, 22.645], [10.269, 9.439, 22.634], [6.752, 10.414, 18.784], [3.23, 5.245, 18.907], [10.449, 1.454, 19.848], [5.02, 6.769, 23.744], [3.263, 8.067, 24.114], [10.262, 2.818, 24.126], [8.515, 8.024, 22.155], [1.518, 7.866, 20.049], [1.556, 6.49, 18.426], [10.271, 5.629, 24.167], [5.019, 5.298, 22.354], [8.96, 4.243, 15.344], [10.27, 8.069, 24.104], [5.052, 7.678, 20.027], [5.016, 2.77, 22.164], [3.268, 9.435, 22.64], [1.502, 9.416, 18.588], [1.553, 3.963, 18.583], [6.768, 6.679, 19.908], [6.782, 9.158, 20.478], [8.49, 7.7, 19.968], [10.271, 0.374, 24.165], [6.77, 5.623, 24.168], [10.226, 9.156, 20.453], [4.972, 9.168, 18.638], [8.453, 2.641, 19.991], [3.265, 0.372, 24.168], [3.243, 6.622, 20.396], [8.519, 5.301, 22.352], [1.522, 8.023, 22.151], [6.767, 2.815, 24.118], [10.268, 4.186, 22.648], [6.786, 3.868, 20.378], [10.318, 0.465, 16.826], [1.646, 8.591, 12.338], [11.051, 2.908, 16.016], [8.4, 1.246, 18.368], [8.784, 1.502, 14.85], [5.558, 2.748, 14.166], [1.36, 1.002, 15.238], [4.228, 8.275, 16.289], [7.042, 2.875, 16.367], [5.075, 1.878, 16.442], [3.137, 0.57, 16.907], [5.174, 6.498, 12.955], [3.309, 7.353, 13.979], [4.583, 6.551, 18.219], [0.832, 5.109, 14.515], [7.754, 3.202, 13.96], [5.905, 6.894, 15.014], [6.27, 10.461, 16.641], [3.787, 4.466, 13.149], [6.853, 5.359, 17.428], [8.072, 8.83, 15.061]]}, "run_times": ["melt and quench of 2 cells with the learned potential PET-MAD, 64 runs (164 atoms): 2,105 to 6,146 s each on 4 vCPUs (AMD EPYC, Intel Xeon).", "r²SCAN relaxation, 128 runs (164 atoms): 163 to 2,644 s each on 16 vCPUs (AMD EPYC, Intel Xeon).", "HSE06 single point, 4 runs (164 atoms): 470 to 730 s each on 16 vCPUs (AMD EPYC, Intel Xeon)."]}